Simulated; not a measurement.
{"formula": "Mn2IrTe6", "space_group": "P-31m", "property": "relaxed structure and formation energy", "method": {"name": "r²SCAN+rVV10", "program": "dft", "known_error": "On layered crystals in our tests, it missed measured formation enthalpies by 0.08 eV per atom and volumes by 1.9% on average. Its competing phases and elements may have used any of our builds. Put on one zero, their energies agreed within 0.13 meV per atom in nine of ten, but about one magnetic run in fifty ended in another state."}, "notes": ["A learned potential took the relaxation's first steps, and DFT finished it. No distortion of lower symmetry was looked for, except any that an order of spins or orbitals brings, so the crystal may be unstable against one.", "The values with spin–orbit coupling rest on a further run, with no atom moved and the spins started along c. All the others leave it out.", "The hull is built from a list of measured and predicted phases of these elements, in the same method. Most of those were relaxed by a learned potential and then loosely by DFT, which in a few left the potential's cell as it was.", "In our tests the cohesive energies of 22 transition metals missed by 0.4 eV per atom on average, and a compound carries its elements' errors in proportion.", "The states at the Fermi level are averaged over about 0.1 eV.", "The formation energy is relative to antiferromagnetic δ-Mn (lower in r²SCAN+rVV10 than its usual form), fcc Ir and trigonal Te.", "Our list of phases has no other structure of this formula, so none was compared.", "r²SCAN+rVV10 can give a metal moments that are too large, or that the real one lacks, and can choose the wrong order."], "structure": {"cell": {"a": 6.862, "c": 5.694}, "sites": [["Mn", "2c", "1/3", "2/3", 0], ["Ir", "1a", 0, 0, 0], ["Te", "6k", 0.3282, 0, 0.2504]], "relaxed_in": "r²SCAN+rVV10", "before_relaxation": {"source": "a calculated one from the Alexandria database", "space_group": "P-31m", "cell": {"a": 6.806, "c": 5.868}, "sites": [["Mn", "2c", "1/3", "2/3", 0], ["Ir", "1a", 0, 0, 0], ["Te", "6k", 0.3317, 0, 0.2475]]}}, "values": {"formation_energy_eV_per_atom": -0.355, "energy_above_hull_meV_per_atom": 34, "cohesive_energy_eV_per_atom": 3.64, "band_gap_eV": 0.0, "states_at_fermi_level_per_eV_per_atom": 0.27, "unenhanced_sommerfeld_coefficient_mJ_per_K2_per_mol_of_atoms": 0.64, "density_g_per_cm3": 7.64, "volume_Å3_per_atom": 25.8, "magnetic_order": "antiferromagnetic", "kind_of_order_is_decided_in_this_method": true, "net_moment_μB_per_formula_unit": 0.0, "formation_energy_with_spin_orbit_eV_per_atom": -0.351, "band_gap_with_spin_orbit_eV": 0.0, "states_at_fermi_level_with_spin_orbit_per_eV_per_atom": 0.25, "dimensions_of_bonding": 2, "is_polar": false, "nearest_neighbours_Å": {"Ir–Te": 2.67, "Mn–Te": 2.71}, "neighbours": {"Mn": "6 Te at 2.71 Å [MnTe₆ octahedron, angles 84 to 95°]", "Ir": "6 Te at 2.67 Å [IrTe₆ octahedron, angles 86 to 94°]", "Te": "1 Ir at 2.67 Å and 2 Mn at 2.71 Å"}, "shortest_distances_of_other_pairs_Å": {"Mn–Mn": 3.96, "Mn–Ir": 3.96}, "lowest_mixture_of_other_formulas": [{"formula": "IrTe3", "space_group": "P2_1/c", "share_of_atoms": 0.444, "formation_energy_eV_per_atom": -0.284, "structure_is_by_analogy": true}, {"formula": "MnTe2", "space_group": "P-3m1", "share_of_atoms": 0.333, "formation_energy_eV_per_atom": -0.41, "structure_is_by_analogy": true}, {"formula": "MnTe", "space_group": "P4/nmm", "share_of_atoms": 0.222, "formation_energy_eV_per_atom": -0.568, "structure_is_from": "our own calculations"}], "energy_above_that_mixture_meV_per_atom": 34}, "notes_on_the_results": {"notes": ["Through its 6 Te, Mn shares edges with 3 Mn and 3 Ir. Through its 6 Te, Ir shares edges with 6 Mn.", "The strongest bonds, judged by their lengths, form layers, and the shortest contact between those is Te–Te at 3.63 Å.", "The MnTe₂ in the mixture lies 5 meV per atom below a measured form, which is in space group Pa-3 (COD 1011352).", "The MnTe in the mixture lies 12 meV per atom below its usual form, which is in space group P6_3/mmc (COD 1537607).", "Its electrons could fill whole bands, but these overlap the next by at least 0.71 eV."]}, "run_times": {"relaxation_and_ground_state": ["The learned potential PET-OMat, first guess at the structure, which DFT may not use (9 atoms): 11 s on 4 vCPUs (AMD EPYC).", "r²SCAN+rVV10 single point (9 atoms, 4×4×4 k-mesh, spin-polarised): 13 s on 4 vCPUs (AMD EPYC).", "r²SCAN+rVV10 single point, 9 runs (spin-polarised, light settings): from 7 s (9 atoms, 252 k-points) to 30 s (18 atoms, 144 k-points) on 16 vCPUs (AMD EPYC), summing to 2.6 min.", "r²SCAN+rVV10 relaxation, 5 runs (spin-polarised): from 18 s (9 atoms, 640 k-points, 3 steps) to 42 s (18 atoms, 320 k-points, 2 steps) on 16 vCPUs (AMD EPYC), summing to 2.6 min.", "r²SCAN+rVV10 single point with band energies (18 atoms, 320 k-points, bands at 72 k-points, spin-polarised): 62 s on 16 vCPUs (AMD EPYC).", "r²SCAN+rVV10 single point with density of states (18 atoms, 48 k-points, 384-point k-mesh for the density of states, spin-polarised): 26 s on 16 vCPUs (AMD EPYC).", "r²SCAN+rVV10+SOC single point with density of states (18 atoms, 48 k-points, 384-point k-mesh for the density of states): 67 s on 16 vCPUs (AMD EPYC).", "Together these used 2.1 vCPU-hours."]}}